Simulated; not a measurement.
{"formula": "Hf3Zr2NbN6", "space_group": "C2/m", "property": "plasma frequency and Fermi velocity", "method": {"name": "r²SCAN", "program": "The DFT code and BoltzTraP2 26.3.1", "known_error": "In our tests on 28 metals, its plasma frequencies missed the measured ones by 13% in the median and were mostly too high, most of all in the magnets Fe and FeSn, at 1.7 and 2.6 times the measured."}, "notes": ["BoltzTraP2 interpolated the bands from 1106 irreducible k-points. The sums over the Fermi surface are at 300 K, without spin–orbit coupling. The plasma frequency is Drude's, unscreened. All electrons are taken to have one mean free path λ, which isn't calculated. Correlations that make electrons heavier are left out."], "structure": {"cell": {"a": 5.542, "b": 9.587, "c": 5.565, "beta": 109.22}, "sites": [["Hf", "2a", 0, 0, 0], ["Hf", "4g", 0, 0.3361, 0], ["Zr", "4h", 0, 0.1661, 0.5], ["Nb", "2d", 0, 0.5, 0.5], ["N", "4i", 0.2505, 0, 0.7619], ["N", "8j", 0.2441, 0.169, 0.238]], "relaxed_in": "r²SCAN", "starting_structure": "a calculated one from the Alexandria database"}, "values": {"plasma_frequency_eV": 5.73, "rms_fermi_velocity_1e5_m_per_s": 7.29, "resistivity_times_mean_free_path_1e-16_ohm_m2": 11.6, "lowest_plasma_frequency_eV": 5.01, "highest_plasma_frequency_eV": 6.29, "resistivity_times_mean_free_path_along_best_axis_1e-16_ohm_m2": 10.0, "resistivity_times_mean_free_path_along_worst_axis_1e-16_ohm_m2": 14.1}, "ground_state": {"method": "r²SCAN", "program": "dft", "energy_above_hull_meV_per_atom": 60, "magnetic_order": "none"}, "notes_on_the_results": {"notes": ["The plasma frequency is 6.29 eV at 16° from a, 5.83 along b and 5.01 at 16° from the normal to the ab plane, with a root mean square of 5.73. On their own k-mesh, these sums have 0.28 states per eV and atom at the Fermi level.", "The resistivity times λ is 10.0 × 10⁻¹⁶ Ω m² at 16° from a, 11.5 along b and 14.1 at 16° from the normal to the ab plane, with a harmonic mean of 11.6."]}, "run_times": {"this_property": ["r²SCAN single point with band energies, 5 runs (12 atoms, 288 k-points): from 11 s (bands at 159 k-points) to 25 s (bands at 1,106 k-points) on 16 vCPUs (AMD EPYC), summing to 98 s.", "BoltzTraP2, band interpolation and Boltzmann transport, 3 runs (12 atoms, 6 bands): from 14 s (159 irreducible k-points) to 18 s (1,106 irreducible k-points) on 4 vCPUs (AMD EPYC), summing to 46 s.", "Together these used 29 vCPU-minutes."]}}